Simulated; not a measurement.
{"formula": "RhAs4", "space_group": "P2_1/c", "property": "optical response and colour of a metal", "method": {"name": "r²SCAN", "program": "dft", "known_error": "In our tests on 21 metals, its reflectance near 633 nm missed the measured one by 4 percentage points in the median, but by 19 to 28 in copper, TiN and AuAl₂, and in an earlier test by 38 in VN."}, "notes": ["The spectrum is that of independent particles, without local fields or spin–orbit coupling. The free electrons' damping isn't calculated, but taken as 0.1 eV. The transitions between bands are smeared by 0.1 eV, and their lifetimes, which would smooth peaks and dips, are left out.", "A reflectance is a flat surface's at normal incidence, and the colour is that of its mirror reflection in daylight. They and ε are means over polarisations. The film is free-standing and has that mean ε, and the sunlight is AM1.5G. The sphere is far smaller than the wavelength, and a value for a range is a mean over photon energy. The dip is the lowest clear local minimum from 390 to 750 nm, and its place is only rough.", "The lowest plasmon is taken as the first energy at which ε₁ rises through zero with an ε₂ under 2, or under 5 if that zero is sharp. The strongest peak of energy loss can lie far higher. Over 8 eV ε₁ often grazes zero, so the plasmon can be many eV wide, and another zero could have counted. Its energy hasn't been tested against measurement."], "structure": {"cell": {"a": 5.185, "b": 5.152, "c": 7.28, "beta": 101.13}, "sites": [["Rh", "2a", 0, 0, 0], ["As", "4e", 0.2093, 0.1843, 0.7474], ["As", "4e", 0.3666, 0.6681, 0.073]], "relaxed_in": "r²SCAN", "starting_structure": "a calculated one from the Alexandria database"}, "values": {"unscreened_plasma_energy_of_free_electrons_eV": 3.51, "least_unscreened_plasma_energy_over_polarisations_eV": 1.66, "polarisation_of_plasmon_and_onset": "in the direction in which the crystal conducts best", "lowest_plasmon_eV": 19.94, "interband_onset_eV": null, "reflectance_percent": {"450 nm": 47, "550 nm": 44, "633 nm": 42, "650 nm": 42}, "permittivity_at_633_nm": {"ε1": 12, "ε2": 14}, "dip_in_reflectance": {"wavelength_nm": 660, "reflectance_percent": 42}, "interband_ε2": {"0.5 eV": 24, "0.75 eV": 15, "1 eV": 17, "1.25 eV": 14, "1.5 eV": 14, "2 eV": 14, "3 eV": 18, "5 eV": 14}, "colour_CIELAB": {"L*": 72, "a*": 0, "b*": -3, "C*": 3}, "sunlight_absorbed_by_an_opaque_piece_percent": 53, "daylight_through_a_10_nm_film_percent": 27, "width_of_hyperbolic_range_eV": 0.12, "absorption_of_a_small_sphere_in_water_um2_per_um3": {"400 to 700 nm": 8.6, "700 to 1350 nm": 5.7}, "mean_interband_ε2_from_800_to_2500_nm": 16}, "ground_state": {"method": "r²SCAN", "program": "dft", "energy_above_hull_meV_per_atom": 108, "magnetic_order": "none"}, "notes_on_the_results": {"notes": ["The free electrons' plasma energy is 3.51 eV (4.2 along b, 4.1 perpendicular to the bc plane and 1.7 along c). The plasmon is given for light polarised in the direction in which the crystal conducts best. That polarisation's ε₁ first rises through zero at 1.23 eV, but with an ε₂ of 14 that is too damped to count as a plasmon. The lowest zero that is sharp, or has little loss, is the plasmon at 19.94 eV.", "Up to 8 eV, the mean ε₂ of the transitions between bands has a local peak of 20 at 3.4 eV. For light polarised in the direction in which the crystal conducts best, the ε₂ of the transitions between bands is already over 1 at 0.3 eV, the lowest energy that is looked at, so no onset is given. A clear window, in which it stays under 1 just above the plasmon, is looked for only where the plasmon lies under 5 eV.", "At 633 nm, by axis, ε is 8.8 + 9.6i at 30° from a, 12 + 13i along b and 16 + 19i at 19° from c. Depending on the polarisation, the reflectance runs from 36 to 48%, a contrast of 12 points.", "The absorption of a small sphere of it in water has no strong, clear peak between 0.5 and 5 eV, but rises to 37 μm² per μm³ by 5 eV. The sphere's plasmon needs ε₁ near −3.5 and a small ε₂.", "From 0.44 eV to 0.56 eV the crystal is hyperbolic: ε₁ is negative for one polarisation and positive for another, and in both larger in size than ε₂. The loss matters least at 0.52 eV, where ε is −45 + 43i along b and 14 + 9.9i along c. Its lower end is set by the positive ε₁, and just beyond it ε is 11 + 12i along c. Its upper end is set by the negative ε₁, and just beyond it ε is −35 + 36i along b."]}, "run_times": {"this_property": ["r²SCAN single point with independent-particle optics (10 atoms, 324 k-points, 144 bands, k·p interpolation between the k-points): 64 s on 16 vCPUs (Intel Xeon)."]}}